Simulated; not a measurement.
{"formula": "SrSiTeO6", "space_group": "P312", "property": "surface energy and band edges", "of": {"face": "(1 0 -1 0)", "terminations": ["Si, with 2 O at 0.17 Å beneath it as cut", "2 O, with Sr at 0.08 Å beneath it as cut"]}, "method": {"name": "r²SCAN on a slab", "program": "dft"}, "notes": ["The cut breaks 7.4 Si–O (1.80 Å) and 7.4 Sr–O (2.53 Å) bonds per nm², for the two new faces together.", "The slab's two sides differ, so its energy and stress are their means, and any pair of numbers is in the order of the terminations.", "The slab is bare and stoichiometric. A learned potential (PET-OMat) chose its cut.", "The values leave out spin–orbit coupling.", "The remaining notes are on the crystal's structure and ground state.", "The gap in r²SCAN is typically 20 to 30% too narrow, by our tests."], "caution": "Some of these results are doubtful; see the notes after them.", "values": {"mean_surface_energy_J_per_m2": null, "ionisation_energy_eV": null, "electron_affinity_eV": null}, "structure": {"cell": {"a": 4.952, "c": 5.44}, "sites": [["Sr", "1a", 0, 0, 0], ["Si", "1d", "1/3", "2/3", 0.5], ["Te", "1f", "2/3", "1/3", 0.5], ["O", "6l", 0.0187, 0.3912, 0.6915]], "relaxed_in": "r²SCAN", "starting_structure": "a calculated one, made by putting other elements into a structure from the Materials Project or the Crystallography Open Database and relaxing it with the learned potential PET-OMat", "slab": {"atoms": 90, "thickness_A": 21.4, "surface_cell": {"a": 5.44, "b": 9.9, "gamma": 90.0}}}, "ground_state": {"method": "r²SCAN", "program": "dft", "energy_above_hull_meV_per_atom": 9, "magnetic_order": "none"}, "notes_on_the_results": {"notes": ["As cut, the slab has an electric field inside, from a polar cut or from charge that passes between its sides, and it wasn't relaxed. Another termination of this face needn't have one. Such a field tilts a slab's levels, and makes its energy depend on its thickness. So its figures are unreliable, and none is given as a value."], "on_the_method": {"known_error": "None applies, since it gives no value."}}, "run_times": {"this_property": ["The learned potential PET-OMat, first guess at the structure, which DFT may not use (9 atoms): 9 s on 4 vCPUs (Intel Xeon).", "The learned potential PET-OMat, screening and relaxations of candidate slabs, 5 runs (at most 128 atoms): from 87 s (1 face) to 11 min (13 faces) on 16 vCPUs, summing to 20 min.", "r²SCAN single point, 11 runs: from 13 s (54 atoms, 6 k-points, cell with vacuum) to 2.6 min (90 atoms, 60 k-points, cell with vacuum) on 16 vCPUs (AMD EPYC), summing to 9.7 min.", "r²SCAN single point, 4 runs: from 13 s (9 atoms, 120 k-points) to 38 s (54 atoms, 4 k-points, cell with vacuum) on 4 vCPUs (AMD EPYC), summing to 1.7 min.", "r²SCAN single point, 5 runs: from 9 s (9 atoms, 126 k-points) to 2.4 min (9 atoms, 1,760 k-points) on 4 vCPUs, summing to 4.6 min.", "r²SCAN relaxation in a fixed cell, 5 runs (cell with vacuum): from 31 s (72 atoms, 6 k-points, 6 steps) to 1.8 min (81 atoms, 6 k-points, 8 steps) on 16 vCPUs, summing to 4.1 min.", "r²SCAN single point with band energies, 3 runs (cell with vacuum): from 74 s (72 atoms, 15 k-points, bands at 22 k-points) to 79 s (81 atoms, 9 k-points, bands at 16 k-points) on 16 vCPUs (AMD EPYC), summing to 3.8 min.", "r²SCAN single point with band energies, 2 runs (9 atoms, bands at 1 k-point): 5 s (4×4×4 k-mesh) and 7 s (81 k-points) on 4 vCPUs (AMD EPYC).", "HSE06 single point with band energies (9 atoms, 4×4×4 k-mesh, bands at 3 k-points): 11 s on 16 vCPUs (AMD EPYC).", "HSE06 single point, 3 runs (cell with vacuum): from 65 s (54 atoms, 4 k-points) to 94 s (54 atoms, 6 k-points) on 16 vCPUs, summing to 3.8 min.", "r²SCAN relaxation in a fixed cell (45 atoms, 6 k-points, cell with vacuum, 7 steps): 2.0 min on 4 vCPUs (Intel Xeon).", "Together these used 12 vCPU-hours.", "These runs were for 5 cuts of its faces together."]}}